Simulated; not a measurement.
{"material": "amorphous SiO₂/largely crystalline HfO₂ with an oxide layer of 50% Al and 50% Ge", "family": "dipole layers between amorphous silica and largely crystalline hafnia", "design": {"dopant": "Ge", "codopant": "Al", "share": 50}, "added_cations_1e14_per_cm2": {"Al": 3.63, "Ge": 3.63}, "method": "Learned potentials made this structure. NEP89 quenched the two films, and PET-MAD relaxed them, and then, with every mass set to 25 u, melted the middle of the stack at 5000 K, held it at 3200 K for 4.5 ps, cooled it to 1400 K in 9 ps and then to 100 K, and relaxed it. r²SCAN at 500 eV (PAW, Γ point, dipole correction) then relaxed it for up to 12 steps, towards 0.12 eV/Å. Atoms tagged 0 stayed where the potentials put them, and those tagged 2 moved as one body. The undoped stacks' and crystalline oxides' values were calculated beforehand in the DFT code, with the same PAW files. A threshold shift is the vacuum step of a blank, which is the same stack with a layer of HfO₂, less this stack's.", "check_against_measurements": "This method missed its check: for six elements, differences between mean shifts were 0.32 V off, where 0.25 was allowed and predicting no change gives 0.44. That supports a large change's direction, and not its size. The other quantities are unchecked. Measured with Al alone, in other stacks: +40 mV for each 10¹⁴/cm² (Suarez-Segovia et al., IEEE Electron Device Letters), and +0.12 V for 0.56 nm of its oxide (Zheng et al., IEEE Transactions on Electron Devices, 2022). No measured shift was compared for Ge.", "limits": "There is no silicon channel, gate metal or fixed charge, and the layer was put at the interface by hand. The potentials have no explicit long-range electrostatics. PET-MAD's energies favour large dipoles more than r²SCAN's do, so it probably exaggerates differences between layers. The slab's free faces can set its gap. The melt's height is fixed by an assumed volume for each oxide, which the added thickness mostly repeats.", "note": "This is one small glass. Its step scatters from glass to glass by 0.6 to 1.2 V, depending on the layer, so only the mean of many is a prediction. A state's shares are as the DFT code divides it among the atoms, and another division would give other shares.", "zero_of_the_shifts": "The blank only adds HfO₂ to HfO₂, which should shift nothing, yet its vacuum step lies 0.26 ± 0.05 V from that of the stack with no layer, for an unknown cause. So the zero of these shifts is unsure by about that much, and those from the blank were mostly more negative than the measured ones.", "threshold_shift_of_all_cells_V": {"mean": 0.237, "standard_error": 0.084, "cells": 124, "mean_from_the_stack_with_no_layer": 0.502}, "r2SCAN": {"vacuum_step_hafnia_less_silica_eV": 0.196, "slab_gap_eV": 3.217, "highest_filled_state_shares": {"O": 0.94, "Si": 0.0, "Hf": 0.05, "Ge": 0.0, "Al": 0.0}, "lowest_empty_state_shares": {"O": 0.59, "Si": 0.13, "Hf": 0.13, "Ge": 0.14, "Al": 0.01}, "threshold_shift_V": -2.582, "largest_force_left_eV_per_angstrom": 0.092, "dopants": {"Al": {"effective_coordination_number": 3.83, "oxygen_bond_angstrom": 1.749, "share_of_its_oxygens_on_Si": 0.31, "share_of_its_oxygens_on_Hf": 0.69}, "Ge": {"effective_coordination_number": 4.25, "oxygen_bond_angstrom": 1.785, "share_of_its_oxygens_on_Si": 0.41, "share_of_its_oxygens_on_Hf": 0.53}}, "Si_O_Si_bridges": 40, "oxygens_on_one_Si": 15, "O_O_bonds": 0}, "structure_from_the_learned_potentials": {"cell_angstrom": [10.5, 10.5, 29.0], "elements": "O Si Si Si O O O Si O O O Si Si O Si O Si Si Si O Si O O Si O O O Si Si O O O O O Si O O Si O O Si O O O O Si O O Si O O O O Si O Si O O O Si Si O O Si O O O O O O O O Hf O O Hf O O O O Hf O O Hf Hf O Hf O O O Hf O Hf O O O O O Hf O Hf O O O Hf O O Hf O O Hf Hf O O Hf O O O O Hf Hf O O O O Hf O Hf O O Hf O O O Hf O O O Hf O Hf O O Hf O Ge O Al O O Ge O O O O Al O Ge O Ge Al Al O O O O", "tags": "1110001111100100011011100101100111000101100000110010101100000111001000012121221112122112221111122121211122121111212222112211112222121122222211211111111111111111111111", "positions_angstrom": [[6.416, 3.36, 11.871], [7.42, 4.224, 10.97], [6.636, 6.939, 9.306], [1.159, 3.825, 6.079], [6.919, 7.622, 6.095], [6.469, 1.469, 6.316], [10.341, 4.096, 9.997], [0.215, 2.743, 10.775], [0.472, 2.038, 14.451], [7.997, 0.264, 11.14], [4.005, 9.527, 11.412], [8.874, 3.632, 6.405], [10.361, 4.846, 8.58], [9.47, 0.984, 16.23], [3.841, 4.795, 5.883], [1.033, 4.197, 7.666], [7.846, 0.888, 6.994], [8.281, 1.317, 9.972], [3.353, 10.408, 10.242], [4.77, 3.497, 5.484], [10.448, 8.764, 14.43], [10.047, 1.249, 9.986], [1.779, 2.662, 10.86], [8.081, 8.376, 6.979], [1.217, 0.791, 8.316], [8.3, 5.035, 12.123], [1.856, 8.238, 7.497], [4.649, 10.088, 12.793], [0.572, 10.446, 9.469], [8.982, 2.022, 6.698], [10.392, 9.069, 8.948], [6.09, 6.184, 13.044], [7.172, 5.445, 9.834], [7.797, 8.195, 12.367], [2.26, 1.358, 7.213], [3.602, 4.779, 7.482], [3.718, 9.927, 8.706], [10.094, 3.131, 13.649], [2.317, 4.683, 5.291], [9.95, 2.498, 12.134], [3.386, 2.869, 11.106], [7.567, 8.204, 8.538], [1.594, 2.268, 6.064], [10.159, 4.002, 5.453], [4.715, 6.122, 5.561], [6.066, 3.047, 6.367], [4.739, 5.523, 16.325], [8.056, 2.899, 10.081], [0.318, 7.854, 7.972], [0.245, 6.421, 8.746], [1.736, 10.202, 10.532], [8.157, 9.908, 6.438], [9.508, 5.218, 19.789], [4.162, 3.597, 8.425], [8.521, 3.286, 14.08], [6.3, 7.588, 12.292], [7.372, 3.883, 5.843], [3.384, 2.216, 8.025], [7.768, 0.681, 8.579], [3.17, 9.232, 7.33], [5.41, 7.195, 6.571], [3.967, 3.91, 9.985], [5.973, 7.57, 10.675], [0.465, 0.913, 15.624], [5.585, 6.609, 8.086], [2.811, 0.039, 6.437], [3.878, 1.397, 10.601], [9.612, 7.793, 6.851], [8.996, 4.578, 7.727], [4.389, 8.449, 6.639], [5.712, 3.369, 7.939], [5.423, 8.646, 13.265], [4.229, 10.482, 23.281], [4.388, 5.048, 19.378], [5.701, 10.483, 21.896], [0.408, 1.853, 18.573], [2.936, 8.74, 23.653], [8.221, 6.982, 21.701], [10.07, 9.411, 12.947], [9.611, 8.573, 20.147], [4.122, 4.262, 14.345], [8.224, 3.482, 21.703], [9.357, 1.816, 19.932], [4.229, 3.483, 23.283], [6.813, 5.236, 22.187], [3.447, 8.11, 15.829], [0.446, 5.16, 18.259], [5.696, 6.984, 21.893], [0.13, 1.732, 23.704], [0.129, 8.734, 23.706], [6.774, 2.096, 13.641], [9.647, 3.487, 18.052], [8.249, 3.536, 19.539], [4.06, 2.232, 18.171], [2.217, 8.686, 19.983], [2.976, 10.484, 21.695], [5.377, 8.732, 23.709], [1.678, 3.586, 17.848], [9.481, 3.482, 23.284], [6.988, 8.672, 19.974], [1.562, 5.237, 22.182], [4.361, 10.235, 19.098], [6.507, 3.742, 18.221], [1.851, 1.382, 19.936], [1.566, 1.735, 22.18], [0.445, 6.986, 21.891], [7.948, 6.056, 15.081], [6.816, 1.733, 22.189], [10.39, 5.601, 16.108], [6.678, 2.035, 20.108], [5.798, 9.199, 18.408], [5.888, 5.673, 18.093], [5.701, 3.484, 21.896], [1.617, 5.5, 19.995], [1.565, 8.735, 22.179], [0.45, 10.484, 21.89], [0.128, 5.234, 23.706], [5.374, 5.234, 23.709], [2.585, 5.601, 14.906], [5.031, 3.105, 19.522], [9.479, 6.984, 23.283], [8.227, 10.477, 21.703], [4.784, 7.428, 18.5], [5.94, 9.327, 16.248], [6.999, 5.425, 20.009], [8.839, 10.289, 19.638], [2.974, 3.485, 21.699], [9.484, 10.481, 23.282], [8.187, 5.236, 23.657], [8.19, 1.735, 23.658], [7.7, 0.09, 16.02], [2.934, 5.239, 23.653], [7.532, 10.349, 18.034], [3.631, 3.435, 12.582], [6.814, 8.733, 22.186], [2.969, 6.993, 21.697], [0.448, 3.486, 21.891], [2.937, 1.736, 23.652], [4.226, 6.985, 23.282], [5.378, 1.733, 23.709], [8.552, 7.024, 19.607], [0.396, 4.496, 13.539], [8.187, 8.733, 23.659], [3.049, 6.825, 19.595], [2.23, 6.417, 17.703], [8.44, 9.793, 12.545], [5.632, 0.818, 12.62], [4.619, 9.103, 15.138], [6.127, 3.987, 14.365], [6.53, 1.529, 15.517], [8.98, 6.812, 16.372], [9.14, 8.475, 15.492], [9.869, 7.006, 17.958], [0.685, 7.399, 14.158], [3.51, 2.92, 15.455], [2.833, 2.568, 17.003], [1.57, 1.304, 16.762], [3.266, 6.502, 16.316], [3.803, 10.262, 14.136], [7.447, 5.082, 13.729], [2.819, 10.358, 19.889], [0.812, 5.755, 14.618], [0.83, 9.927, 15.112], [7.941, 0.289, 13.873], [7.477, 6.911, 17.619], [10.404, 10.484, 18.482]]}, "structure_after_r2SCAN": {"cell_angstrom": [10.5, 10.5, 29.0], "elements": "O Si Si Si O O O Si O O O Si Si O Si O Si Si Si O Si O O Si O O O Si Si O O O O O Si O O Si O O Si O O O O Si O O Si O O O O Si O Si O O O Si Si O O Si O O O O O O O O Hf O O Hf O O O O Hf O O Hf Hf O Hf O O O Hf O Hf O O O O O Hf O Hf O O O Hf O O Hf O O Hf Hf O O Hf O O O O Hf Hf O O O O Hf O Hf O O Hf O O O Hf O O O Hf O Hf O O Hf O Ge O Al O O Ge O O O O Al O Ge O Ge Al Al O O O O", "tags": "1110001111100100011011100101100111000101100000110010101100000111001000012121221112122112221111122121211122121111212222112211112222121122222211211111111111111111111111", "positions_angstrom": [[6.404, 3.315, 11.78], [7.412, 4.198, 10.912], [6.639, 6.936, 9.294], [1.159, 3.825, 6.079], [6.919, 7.622, 6.095], [6.469, 1.469, 6.316], [10.344, 4.1, 9.993], [0.21, 2.736, 10.755], [0.498, 1.973, 14.353], [8.027, 0.22, 11.076], [4.003, 9.491, 11.374], [8.874, 3.632, 6.405], [10.361, 4.846, 8.58], [9.479, 0.879, 16.079], [3.841, 4.795, 5.883], [1.033, 4.197, 7.666], [7.846, 0.888, 6.994], [8.295, 1.314, 9.957], [3.344, 10.396, 10.238], [4.77, 3.497, 5.484], [10.453, 8.68, 14.287], [10.048, 1.254, 9.938], [1.771, 2.651, 10.823], [8.081, 8.376, 6.979], [1.217, 0.791, 8.316], [8.299, 4.982, 12.063], [1.856, 8.238, 7.497], [4.68, 10.066, 12.731], [0.568, 10.446, 9.467], [8.982, 2.022, 6.698], [10.392, 9.069, 8.948], [6.067, 6.116, 12.946], [7.186, 5.445, 9.795], [7.772, 8.145, 12.293], [2.26, 1.358, 7.213], [3.602, 4.779, 7.482], [3.718, 9.927, 8.706], [10.088, 3.058, 13.584], [2.317, 4.683, 5.291], [9.913, 2.411, 12.074], [3.377, 2.853, 11.088], [7.567, 8.204, 8.538], [1.594, 2.268, 6.064], [10.159, 4.002, 5.453], [4.715, 6.122, 5.561], [6.066, 3.047, 6.367], [4.707, 5.455, 16.176], [8.079, 2.898, 10.02], [0.318, 7.854, 7.972], [0.245, 6.421, 8.746], [1.73, 10.197, 10.524], [8.157, 9.908, 6.438], [9.478, 5.115, 19.617], [4.162, 3.597, 8.425], [8.523, 3.221, 14.024], [6.276, 7.537, 12.243], [7.372, 3.883, 5.843], [3.384, 2.216, 8.025], [7.768, 0.681, 8.579], [3.17, 9.232, 7.33], [5.41, 7.195, 6.571], [3.957, 3.907, 9.976], [5.932, 7.554, 10.631], [0.48, 0.81, 15.493], [5.585, 6.609, 8.086], [2.811, 0.039, 6.437], [3.868, 1.382, 10.582], [9.612, 7.793, 6.851], [8.996, 4.578, 7.727], [4.389, 8.449, 6.639], [5.712, 3.369, 7.939], [5.408, 8.594, 13.213], [4.195, 10.379, 23.102], [4.354, 4.98, 19.234], [5.667, 10.38, 21.717], [0.366, 1.755, 18.415], [2.902, 8.636, 23.474], [8.188, 6.878, 21.523], [10.075, 9.329, 12.801], [9.586, 8.482, 19.992], [4.118, 4.207, 14.334], [8.191, 3.379, 21.524], [9.334, 1.727, 19.768], [4.195, 3.38, 23.105], [6.779, 5.132, 22.009], [3.41, 8.031, 15.618], [0.41, 5.06, 18.101], [5.662, 6.88, 21.715], [0.096, 1.629, 23.525], [0.096, 8.631, 23.528], [6.787, 2.036, 13.591], [9.593, 3.389, 17.867], [8.21, 3.437, 19.357], [4.003, 2.129, 18.092], [2.173, 8.59, 19.808], [2.942, 10.38, 21.517], [5.343, 8.628, 23.53], [1.632, 3.488, 17.661], [9.447, 3.379, 23.106], [6.954, 8.551, 19.796], [1.529, 5.134, 22.003], [4.322, 10.11, 18.928], [6.444, 3.662, 18.057], [1.81, 1.274, 19.766], [1.532, 1.631, 22.002], [0.411, 6.883, 21.712], [7.929, 6.052, 14.922], [6.782, 1.63, 22.01], [10.336, 5.512, 15.935], [6.644, 1.938, 19.928], [5.771, 9.098, 18.253], [5.868, 5.592, 17.975], [5.667, 3.38, 21.718], [1.582, 5.406, 19.81], [1.531, 8.632, 22.001], [0.416, 10.381, 21.712], [0.094, 5.131, 23.528], [5.34, 5.131, 23.531], [2.543, 5.509, 14.798], [4.993, 3.028, 19.403], [9.445, 6.88, 23.105], [8.193, 10.374, 21.525], [4.724, 7.344, 18.294], [5.957, 9.214, 16.107], [6.969, 5.344, 19.823], [8.82, 10.196, 19.492], [2.94, 3.382, 21.521], [9.45, 10.377, 23.104], [8.153, 5.132, 23.479], [8.156, 1.632, 23.48], [7.701, -0.011, 15.921], [2.9, 5.136, 23.474], [7.506, 10.27, 17.902], [3.633, 3.397, 12.554], [6.781, 8.63, 22.008], [2.936, 6.889, 21.519], [0.415, 3.382, 21.713], [2.904, 1.633, 23.474], [4.192, 6.882, 23.103], [5.344, 1.63, 23.531], [8.544, 6.936, 19.454], [0.392, 4.413, 13.39], [8.153, 8.629, 23.481], [3.01, 6.734, 19.431], [2.18, 6.347, 17.534], [8.441, 9.729, 12.466], [5.7, 0.749, 12.498], [4.628, 9.02, 15.014], [6.127, 3.919, 14.294], [6.524, 1.44, 15.432], [8.962, 6.748, 16.233], [9.146, 8.416, 15.345], [9.863, 6.93, 17.8], [0.671, 7.311, 13.99], [3.55, 2.804, 15.376], [2.813, 2.448, 16.894], [1.578, 1.175, 16.634], [3.238, 6.449, 16.178], [3.863, 10.275, 14.081], [7.416, 5.019, 13.643], [2.776, 10.256, 19.714], [0.79, 5.676, 14.474], [0.851, 9.841, 14.945], [7.976, 0.242, 13.78], [7.456, 6.83, 17.455], [10.366, 10.388, 18.31]]}, "run_times": ["melt and quench of 2 cells with the learned potential PET-MAD, 64 runs (166 atoms): 2,075 to 5,449 s each on 4 vCPUs (AMD EPYC, Intel Xeon).", "r²SCAN relaxation, 128 runs (166 atoms): 101 to 726 s each on 16 vCPUs (AMD EPYC, Intel Xeon).", "HSE06 single point, 4 runs (166 atoms): 355 to 490 s each on 16 vCPUs (AMD EPYC)."]}